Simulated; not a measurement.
{"title": "Diffusion of C through NbSi₂, as an interstitial", "series": ["C in silicides, between the sites", "Light impurities in NbSi₂, between the sites"], "method": "Plane-wave PAW DFT in VASP 6.6.1, in a neutral periodic cell of the ideal crystal, of fixed size, with no spin–orbit coupling. The supercells have no spin, though PBEsol tested the guest's main structures for a moment. The learned potentials PET-OMat-S 1.0 and PET-MAD-S 1.6 proposed structures and shaped the optimiser's steps, and give none of the values. r²SCAN relaxed them with quicker settings: a coarse 2×2×2 k-mesh, a smearing of 0.2 eV, a cutoff of 400 eV, and softer PAW datasets, some with fewer semicore shells. Those also gave the guest's force constants, by central differences with the host held still. Its final energies are single points at 500 eV, with the recommended or harder datasets, on a 5×4×4 mesh in the coarse mesh's density (Harris's energy), extrapolated from a smearing of 0.1 eV to none. For those each structure was given any symmetry that it had within 0.1 Å, and stretched to those datasets' lattice, which was relaxed at 800 eV. r²SCAN+rVV10, PBEsol and RPBE gave single points at those structures on the coarse mesh, stretched to each one's own lattice (for r²SCAN+rVV10 only to first order, by the pressure), and take r²SCAN's correction for the mesh and its force constants. Each relaxed its own gases and elements.", "search": "Between them the potentials found 14 forms and tried 126 paths. r²SCAN's runs on those that could matter numbered 27 for single points, 5 for relaxations and 8 for searches for saddles. Each new saddle that converged was followed down to its ends. Twenty random cases were searched again, harder and from another seed but with the same potentials. They gave no path that was over 0.02 eV (1%) lower. The guest may push out a host atom that stays near, but the crystal has no other defect. In a real film, grain boundaries are often much faster than the lattice.", "definitions": "A migration barrier is the highest saddle of the lowest path found on which the guest can travel without end in those directions, over its lowest form. Directions are on the conventional cell's three axes. The diffusivity is a lone interstitial's, from harmonic transition-state theory for each hop found, summed over the crystal's network of them. It counts only the guest's own vibrations, and leaves out the host's, tunnelling, recrossing, expansion, melting and changes of phase. The theory fails where a barrier is under a few kT, and an error of 0.1 eV is 0.75 decades at 400 °C. The activation energy and D₀ are those of the tangent to ln D against 1/kT. The permeability is the interstitials' steady flux times a film's thickness, with 1 bar of each named gas on one side and no guest on the other. It assumes a dilute solution, surfaces in equilibrium with the gases, and that no compound of the guest forms, so under a reactive gas it's only a coefficient, to be scaled down to the guest's real activity. A relaxation volume is the defect's swelling of the crystal at a fixed shape: the rise in the cell's pressure times its volume, over the bulk modulus for an even scaling of the perfect crystal. A free crystal's can differ much where the crystal is anisotropic or its atoms shift under pressure, and a small one even in sign. The strain energy is roughly what the even swelling would release, and hasn't been taken off.", "known_errors": "The main method was set against measurements of B, C, N or O in compounds: 1 of its activation energies was off by 8% (0.17 eV too high). That had too few cases for a verdict. Any other quantity here is unchecked. In tests, a still finer mesh moved barriers by up to 0.04 eV (3%) in eight cases, harder datasets at 600 eV by up to 0.01 eV (1%) in six, and a self-consistent density by as much in five. The fine mesh's own correction can be 0.2 eV (about 10%), so the path that the coarse one chose may not be quite the lowest. The cell's size wasn't tested. Relaxation volumes come from the coarse mesh, and were up to 12% off for five interstitials, and probably about 20% for copper's vacancy, though one doubtful test gave 50%. A hop that seemed to lie well under the highest had only one single point, which can miss its top.", "host": {"name": "NbSi₂", "structure": "CrSi₂ type", "space_group": "P6_222 (180)", "r²SCAN lattice constants, Å": [4.794, 4.794, 6.579], "r²SCAN bulk modulus, under a uniform stretch with no relaxation, GPa": 185, "supercell": "162 sites, about 13 Å or more from their images", "formation energy, eV per atom": {"r²SCAN": -0.53, "r²SCAN+rVV10": -0.56, "PBEsol": -0.66, "RPBE": -0.53}, "r²SCAN mean Bader charges, e": {"Nb": 0.88, "Si": -0.44}}, "traps": "In r²SCAN, the Nb vacancy binds this guest by 1.06 eV. In r²SCAN, the Si vacancy binds this guest by 1.86 eV. Such traps lower the effective diffusivity, but not the steady permeation by interstitials.", "values": {"migration barrier within the (0 0 1) plane, eV": {"static": {"r²SCAN": 1.1, "r²SCAN+rVV10": 1.11, "PBEsol": 0.95, "RPBE": 0.86}, "with zero-point energies": {"r²SCAN": 1.09, "r²SCAN+rVV10": 1.1, "PBEsol": 0.94, "RPBE": 0.85}}, "migration barrier in all three dimensions, eV": {"static": {"r²SCAN": 1.19, "r²SCAN+rVV10": 1.21, "PBEsol": 1.14, "RPBE": 0.99}, "with zero-point energies": {"r²SCAN": 1.17, "r²SCAN+rVV10": 1.19, "PBEsol": 1.13, "RPBE": 0.97}}, "agreement": "r²SCAN, r²SCAN+rVV10, PBEsol and RPBE put the lowest static barrier from 0.86 to 1.11 eV, a spread of 23% of r²SCAN's value.", "directions": "At its barrier, travel within the (0 0 1) plane is by separate channels or layers that run different ways, and one guest keeps to one of them. They meet 1.15 eV over the lowest form, in r²SCAN with the quicker settings.", "diffusivity in the fastest direction": {"direction, in r²SCAN at 400 °C": "within the (0 0 1) plane", "log₁₀ D, with D in m²/s": {"100 °C": {"r²SCAN": -21.2, "r²SCAN+rVV10": -21.3, "PBEsol": -19.2, "RPBE": -18.0}, "400 °C": {"r²SCAN": -14.6, "r²SCAN+rVV10": -14.6, "PBEsol": -13.5, "RPBE": -12.8}, "800 °C": {"r²SCAN": -11.5, "r²SCAN+rVV10": -11.5, "PBEsol": -10.8, "RPBE": -10.4}}, "activation energy at 400 °C, eV": {"r²SCAN": 1.11, "r²SCAN+rVV10": 1.12, "PBEsol": 0.95, "RPBE": 0.87}, "log₁₀ D₀ at 400 °C, with D₀ in m²/s": {"r²SCAN": -6.3, "r²SCAN+rVV10": -6.3, "PBEsol": -6.3, "RPBE": -6.3}}, "diffusivity in the slowest direction": {"direction, in r²SCAN at 400 °C": "along [0 0 1]", "log₁₀ D, with D in m²/s": {"100 °C": {"r²SCAN": -22.5, "r²SCAN+rVV10": -22.7, "PBEsol": -21.8, "RPBE": -19.8}, "400 °C": {"r²SCAN": -15.4, "r²SCAN+rVV10": -15.5, "PBEsol": -15.0, "RPBE": -13.9}, "800 °C": {"r²SCAN": -12.0, "r²SCAN+rVV10": -12.1, "PBEsol": -11.7, "RPBE": -11.1}}, "activation energy at 400 °C, eV": {"r²SCAN": 1.19, "r²SCAN+rVV10": 1.21, "PBEsol": 1.15, "RPBE": 1.0}, "log₁₀ D₀ at 400 °C, with D₀ in m²/s": {"r²SCAN": -6.5, "r²SCAN+rVV10": -6.5, "PBEsol": -6.4, "RPBE": -6.4}}, "log₁₀ of the permeability in the fastest direction, in atoms m⁻¹ s⁻¹": {"under CH₄ and H₂": {"100 °C": {"r²SCAN": -37.5, "r²SCAN+rVV10": -36.0, "PBEsol": -34.9, "RPBE": -35.9}, "400 °C": {"r²SCAN": -8.5, "r²SCAN+rVV10": -7.6, "PBEsol": -7.1, "RPBE": -7.6}, "800 °C": {"r²SCAN": 5.2, "r²SCAN+rVV10": 5.8, "PBEsol": 6.1, "RPBE": 5.7}}}}, "the lowest form, in r²SCAN": {"form": "The guest lies 1.71 Å from the nearest site, which is one of Si.", "guest's nearest atoms' distances, Å": {"Si": [2.0, 2.0, 2.0, 2.0]}, "guest's Bader charge, e": -2.46, "guest's Bader volume, Å³": 13.4, "quanta of the guest's vibrations, meV": [48, 52, 66], "relaxation volume, Å³": 3.6, "strain energy of the fixed cell, eV": 0.0, "atoms around the guest (x y z from it, Å)": "Si 1.42 0.61 -1.26; Si -0.18 1.53 1.26; Si 0.18 -1.53 1.26; Si -1.42 -0.61 -1.26; Nb 2.40 -0.03 1.11; Nb -2.40 0.03 1.11; Nb -1.22 2.06 -1.11; Nb 1.22 -2.06 -1.11"}, "the highest saddle for travel within the (0 0 1) plane, in r²SCAN": {"on a hop in which": "the guest moves 1.99 Å", "form": "The guest lies 1.32 Å from the nearest site, which is one of Si.", "guest's nearest atoms' distances, Å": {"Si": [1.77, 1.82], "Nb": [2.24]}, "guest's Bader charge, e": -2.25, "guest's Bader volume, Å³": 12.0, "quanta of the guest's vibrations across the path, meV": [50, 100], "relaxation volume, Å³": 7.2, "strain energy of the fixed cell, eV": 0.01, "atoms around the guest (x y z from it, Å)": "Si -0.37 -1.00 1.42; Si 1.14 -0.03 -1.42; Nb -1.39 -1.36 -1.10; Si -1.40 1.46 -1.20; Nb 2.02 0.64 1.01; Si -0.31 2.06 1.09; Nb -2.64 0.66 1.07; Si 0.96 -2.78 -1.13; Si 2.10 -2.12 1.06; Nb 0.96 2.80 -1.18; Nb -0.28 0.65 3.34; Nb -0.24 0.69 -3.42"}, "the highest saddle for travel in all three dimensions, in r²SCAN": {"on a hop in which": "the guest moves 1.07 Å", "form": "The guest lies 1.22 Å from the nearest site, which is one of Si.", "guest's nearest atoms' distances, Å": {"Si": [1.76, 1.9], "Nb": [2.06]}, "guest's Bader charge, e": -2.15, "guest's Bader volume, Å³": 12.1, "quanta of the guest's vibrations across the path, meV": [39, 96], "relaxation volume, Å³": 8.1, "strain energy of the fixed cell, eV": 0.02, "atoms around the guest (x y z from it, Å)": "Si -0.96 -1.46 -0.22; Si -0.41 1.86 -0.03; Nb 2.02 0.39 -0.08; Nb -0.45 0.29 -2.24; Si 0.76 1.19 2.22; Nb 0.68 -1.66 2.01; Si -1.81 -0.41 2.20; Nb -2.90 0.32 -0.05; Si 2.00 -2.41 -0.11; Si 2.02 -1.09 -2.30; Si 1.88 1.77 -2.30; Si -0.52 -2.52 -2.36"}, "path": {"about": "These hops can be repeated without end, with any steps between forms that differ by under 0.35 Å, which are taken to have no barrier and aren't listed. Energies here are r²SCAN's with the quicker settings, which can be 0.1 eV or more off, over form A, which is the lowest. A form with no energy wasn't fully relaxed in DFT, and its shape may be a learned potential's.", "forms": {"A": {"energy, eV": 0.0, "form": "The guest lies 1.71 Å from the nearest site, which is one of Si.", "guest's nearest atoms' distances, Å": {"Si": [2.0, 2.0, 2.0, 2.0]}}, "B": {"energy, eV": 0.92, "form": "The guest lies 1.35 Å from the nearest site, which is one of Si.", "guest's nearest atoms' distances, Å": {"Si": [1.79, 1.9, 2.16, 2.24], "Nb": [2.24]}}, "C": {"energy, eV": 0.85, "form": "The guest lies 1.8 Å from the nearest site, which is one of Si.", "guest's nearest atoms' distances, Å": {"Si": [1.99, 1.99, 1.99, 1.99], "Nb": [2.55, 2.55, 2.55, 2.55]}}}, "hops": [{"from": "A", "to": "B", "in which": "the guest moves 1.99 Å", "top, eV": 0.99}, {"from": "B", "to": "C", "in which": "the guest moves 0.54 Å", "top, eV": 0.95}, {"from": "C", "to": "B", "in which": "the guest moves 0.54 Å", "top, eV": 0.95}, {"from": "B", "to": "A", "in which": "the guest moves 1.99 Å", "top, eV": 0.99}]}, "run_times": ["a perfect crystal, relaxed in r²SCAN in VASP, 5 runs (1 to 9 atoms): 56 to 686 s each on 32 vCPUs (AMD EPYC, Intel Xeon).", "a perfect crystal, relaxed in PBEsol in VASP, 4 runs (1 to 9 atoms): 35 to 513 s each on 32 vCPUs (AMD EPYC).", "a perfect crystal, relaxed in RPBE in VASP, 4 runs (1 to 9 atoms): 33 to 371 s each on 32 vCPUs (AMD EPYC, Intel Xeon).", "a perfect crystal, relaxed in r²SCAN+rVV10 in VASP, 4 runs (1 to 9 atoms): 68 to 641 s each on 32 vCPUs (AMD EPYC).", "a reference gas, relaxed in r²SCAN in VASP, with its vibrations, 2 runs (2 to 5 atoms): 197 to 443 s each on 16 vCPUs (AMD EPYC).", "a reference gas, relaxed in PBEsol in VASP, with its vibrations, 2 runs (2 to 5 atoms): 195 to 223 s each on 16 vCPUs (AMD EPYC).", "a reference gas, relaxed in RPBE in VASP, with its vibrations, 2 runs (2 to 5 atoms): 90 to 269 s each on 16 vCPUs (AMD EPYC, Intel Xeon).", "a reference gas, relaxed in r²SCAN+rVV10 in VASP, with its vibrations, 2 runs (2 to 5 atoms): 550 to 2,214 s each on 16 vCPUs (AMD EPYC).", "single points in r²SCAN and r²SCAN+rVV10 in VASP, with Bader charges by critic2, and r²SCAN's levels on the fine mesh, 8 runs (162 to 163 atoms): 4,396 to 12,689 s each on 32 vCPUs (AMD EPYC, Intel Xeon).", "a PBEsol single point in VASP, on the coarse mesh, 8 runs (162 to 163 atoms): 929 to 1,611 s each on 16 vCPUs (AMD EPYC, Intel Xeon).", "a RPBE single point in VASP, on the coarse mesh, 8 runs (162 to 163 atoms): 989 to 1,938 s each on 16 vCPUs (AMD EPYC, Intel Xeon).", "a search for forms and paths with the learned potential PET-OMat-S 1.0, which only proposes structures (163 atoms): 984 s on 8 vCPUs (AMD EPYC).", "a search for forms and paths with the learned potential PET-MAD-S 1.6, which only proposes structures (163 atoms): 5,279 s on 8 vCPUs (AMD EPYC).", "the choice of the next runs, with any further paths from the learned potential PET-OMat-S 1.0, 10 runs: 2 to 332 s each on 4 vCPUs (AMD EPYC, Intel Xeon).", "a r²SCAN single point in VASP, to screen a proposed structure, 27 runs (163 atoms): 1,064 to 3,437 s each on 16 vCPUs (AMD EPYC, Intel Xeon).", "a r²SCAN relaxation in VASP, with the guest's force constants, 5 runs (163 atoms): 3,182 to 7,254 s each on 32 vCPUs (AMD EPYC, Intel Xeon).", "a r²SCAN search for a saddle in VASP, with the guest's force constants and a descent to its ends, 7 runs (163 atoms): 5,094 to 15,595 s each on 32 vCPUs (AMD EPYC, Intel Xeon).", "a r²SCAN search for a saddle in VASP, from an elastic band, with the guest's force constants and a descent to its ends (163 atoms): 43,799 s on 32 vCPUs (AMD EPYC).", "PBEsol single points in VASP, with and without spin, 2 runs (163 atoms): 2,238 to 2,312 s each on 16 vCPUs (Intel Xeon)."]}